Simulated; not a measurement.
{"formula": "ScMgSn", "space_group": "P6_3/mmc", "property": "plasma frequency and Fermi velocity", "method": {"name": "r²SCAN", "program": "The DFT code and BoltzTraP2 26.3.1", "known_error": "In our tests on 28 metals, its plasma frequencies missed the measured ones by 13% in the median and were mostly too high, most of all in the magnets Fe and FeSn, at 1.7 and 2.6 times the measured."}, "notes": ["BoltzTraP2 interpolated the bands from 320 irreducible k-points. The sums over the Fermi surface are at 300 K, without spin–orbit coupling. The plasma frequency is Drude's, unscreened. All electrons are taken to have one mean free path λ, which isn't calculated. Correlations that make electrons heavier are left out."], "caution": "The crystal's structure or ground state is in some doubt; see the notes after the results.", "structure": {"cell": {"a": 4.839, "c": 6.491}, "sites": [["Sc", "2a", 0, 0, 0], ["Mg", "2c", "1/3", "2/3", 0.25], ["Sn", "2d", "1/3", "2/3", 0.75]], "relaxed_in": "r²SCAN", "starting_structure": "a calculated one from the Alexandria database"}, "values": {"plasma_frequency_eV": 3.42, "rms_fermi_velocity_1e5_m_per_s": 4.78, "resistivity_times_mean_free_path_1e-16_ohm_m2": 22.0, "lowest_plasma_frequency_eV": 2.84, "highest_plasma_frequency_eV": 4.36, "resistivity_times_mean_free_path_along_best_axis_1e-16_ohm_m2": 15.6, "resistivity_times_mean_free_path_along_worst_axis_1e-16_ohm_m2": 27.6}, "ground_state": {"method": "r²SCAN", "program": "dft", "energy_above_hull_meV_per_atom": 60, "magnetic_order": "none"}, "notes_on_the_results": {"notes": ["The plasma frequency is 2.84 eV in the ab plane and 4.36 along c, with a root mean square of 3.42. On their own k-mesh, these sums have 0.43 states per eV and atom at the Fermi level.", "The resistivity times λ is 27.6 × 10⁻¹⁶ Ω m² in the ab plane and 15.6 along c, with a harmonic mean of 22.0.", "The remaining notes are on the crystal's structure and ground state.", "The crystal lies 60 meV per atom above another structure of this formula, one from our own calculations in space group I4/mmm."]}, "run_times": {"this_property": ["r²SCAN single point with band energies, 2 runs (6 atoms, 384 k-points): 14 s (bands at 56 k-points) and 17 s (bands at 144 k-points) on 4 vCPUs (Intel Xeon).", "r²SCAN single point with band energies, 3 runs (6 atoms, 384 k-points, bands at 320 k-points): 4 to 17 s each on 16 vCPUs, summing to 26 s.", "BoltzTraP2, band interpolation and Boltzmann transport, 3 runs (6 atoms, 6 bands): from 3 s (56 irreducible k-points) to 5 s (320 irreducible k-points) on 4 vCPUs (Intel Xeon), summing to 13 s.", "Together these used 9.9 vCPU-minutes."]}}